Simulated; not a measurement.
{"formula": "BaTiO3", "space_group": "Amm2", "property": "orbital make-up of the electronic states", "method": {"name": "r²SCAN, with Löwdin's projections of the states", "program": "our DFT code", "known_error": "In our tests on 61 crystals, our DFT code and VASP agreed within 0.05 eV on a centre and 1 point on a share nine times in ten, but another choice of orbitals often changes a share by 10 to 60% of itself, and typically moves a centre by 0.1 eV, or by 0.3 for an early metal's d and 0.7 for a metal's p."}, "notes": ["Our DFT code projects the states on free atoms' orbitals, made orthogonal by Löwdin's method, and our own script averages over energy, so counts and shares are approximate.", "A shell's centre is the mean energy of the middle 80% of its filled states, over all its element's atoms, and its marks are the means around their 10% and 90% points. Its count includes its share of the bonds, so a formally empty shell has one too.", "What a shell has below the lowest energy that is counted, as in the 2s bands of N, O and F, is left out, so its count can be short.", "Energies are from the valence-band top, and states are counted down to −12 eV, or −17 for Ba 5p. A shell may have gaps between its marks, so its centre is a mean and needn't be a level. Weight in a distant band can pull a mark far out, and the centre too.", "The shares of the highest filled and the lowest empty state are means over any states that are degenerate with them. Those within 0.3 eV can differ, since a flatter band nearby can outweigh that state.", "The rest of the states lies in shells that aren't named, such as most elements' outer s, or in no orbital, as between the atoms. Most metals' empty p shells aren't projected on, so their neighbours' counts and shares take in part of that weight.", "The empty d shell of Ba is projected on for the shares, and not for the counts.", "The d shell of Ba is wide enough to take in part of the neighbours' states, so its weight in the filled states can be too high.", "These states are calculated without spin–orbit coupling, which would split Ba 5p.", "The remaining notes are on the crystal's structure and ground state.", "The gap in r²SCAN is typically 20 to 30% too narrow, by our tests."], "structure": {"cell": {"a": 3.963, "b": 5.716, "c": 5.749}, "sites": [["Ba", "2a", 0, 0, 0], ["Ti", "2b", 0.5, 0, 0.4844], ["O", "2a", 0, 0, 0.5181], ["O", "4e", 0.5, 0.243, 0.2713]], "relaxed_in": "r²SCAN", "starting_structure": "a measured one from the Crystallography Open Database"}, "values": {"filled_shells": {"Ba 5p": {"electrons_per_atom": 5.9, "centre_eV": -10.1, "lower_mark_eV": -10.5, "upper_mark_eV": -8.3}, "Ti 3d": {"electrons_per_atom": 2.0, "centre_eV": -2.88, "lower_mark_eV": -4.0, "upper_mark_eV": -1.6}, "O 2p": {"electrons_per_atom": 5.1, "centre_eV": -2.01, "lower_mark_eV": -3.7, "upper_mark_eV": -0.6}}, "shares_within_0.3_eV_of_the_valence_band_top_percent": {"O 2p": 97, "Ba 5d": 2, "the rest": 1}, "shares_within_0.3_eV_of_the_conduction_band_bottom_percent": {"Ti 3d": 87, "O 2p": 8, "Ba 5d": 3, "the rest": 1}, "shares_of_the_highest_filled_state_percent": {"O 2p": 99, "the rest": 1}, "shares_of_the_lowest_empty_state_percent": {"Ti 3d": 89, "O 2p": 6, "Ba 5d": 4, "the rest": 1}}, "ground_state": {"method": "r²SCAN", "program": "our DFT code", "energy_above_hull_meV_per_atom": 0, "magnetic_order": "none"}, "notes_on_the_results": {"notes": ["The highest energy at which Ba 5p holds most of the states is −9.75 eV, and the next band begins 5.35 eV above that."]}, "run_times": {"this_property": ["Our DFT code, r²SCAN single point with density of states, 2 runs (5 atoms, 252 k-points, 14×14×14 k-mesh for the density of states): 17 s each on 4 vCPUs (AMD EPYC).", "Of these, the runs added for the analysis of the shells used 68 vCPU-seconds.", "Of these, the runs added for the analysis of the band edges used 68 vCPU-seconds."]}}